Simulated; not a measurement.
{"material": "amorphous La₁O₁.₂₉N₀.₁₄ on GaN", "family": "amorphous insulators on GaN and silicon carbide", "design": {"channel": "GaN", "host": "La", "guest": null, "share": 0.3, "nitrogen": 0.1}, "what": "one periodic stack of partly crystallised La₁O₁.₂₉N₀.₁₄ and GaN(0001), with two interfaces", "formula": "Ga120La40H18N126O60", "method": "Quenched from the melt with the learned potential PET-MAD, and partly relaxed in r²SCAN with the channel's inner planes held. The barriers use this stack's line-up, HSE06 edges for the channel, and dielectric-dependent PBE0 edges for the vibrating glass. The channel is two mirrored halves, whose backs are capped with hydrogen and face each other across a gap.", "check_against_measurements": {"summary": "Barriers for holes were compared with 18 photoemission values from three groups, mostly of simple oxides on GaN. A change of insulator within one group's values was 0.63 eV off, against 1.03 eV for predicting no change, but among the metal oxides alone it was hardly better than predicting no change. Barriers for electrons failed the same check (1.6 eV off, no better than no change), and oxynitrides, the interface's own dipole and the other properties are unchecked.", "properties": {"barrier for holes": {"bar": "missed, with an error in a change of 0.63 eV, where 0.5 was allowed and predicting no change gives 1.03", "least_change_taken_as_resolved": "0.65 eV"}}, "failed": {"barrier for electrons": "an error in a change of 1.63 eV, against a bar of 0.50 and 1.60 for predicting no change"}}, "known_limit": "Against 12 measured cases on GaN and SiC, ten of this method's conduction edges were within about 0.8 eV, as often high as low. MgO's was about 3 eV too low, and that of an oxide of Al and Ti 1.5 eV too high. So a change in the barrier for electrons between insulators was no better than predicting none.", "caveats": ["By our own rule, a cell is partly crystallised if its cations' strongest Bragg peak is over half a perfect crystal's. Glassy ones have 0.15 to 0.4 of it, and some lie between.", "The hybrid's gaps of these glasses can miss those of real films by about 2 eV either way. Silica's is 9.9 eV against a measured 8.9 (Afanas'ev and Stesmans, 2000), and MgO's barriers on GaN are 2.3 eV for holes and 0.1 for electrons, against a measured 1.2 and 2.8 (Supardan and colleagues, 2019)."], "caution": "Some of these results are doubtful; see the notes after them.", "against_photoemission": "This very pair wasn't compared. In the check's La₂O₃ on GaN, the barrier for holes is 0.97 eV below one group's measured value. Nitrogen moves the valence edge, and this design may miss by another amount.", "quench_ps": 13.8, "partly_crystallised": true, "strongest_bragg_peak_of_the_cations": 0.678, "barriers_ev": {"electrons": 1.415, "holes": -0.651}, "r2scan_gap_at_one_k_point_ev": 1.06, "largest_force_left_ev_angstrom": 0.222, "structure_from_learned_potential": {"lattice_angstrom": [[9.567, 5.524, 0.0], [-9.567, 5.524, 0.0], [0.0, 0.0, 50.001]], "sites_fractional": [["Ga", 0.0019, 0.505, 0.555], ["Ga", 0.1603, 0.8469, 0.5612], ["Ga", 0.9991, 0.9982, 0.5529], ["Ga", 0.1787, 0.3306, 0.5624], ["Ga", 0.3271, 0.6591, 0.5655], ["Ga", 0.3334, 0.163, 0.5504], ["Ga", 0.5024, 0.5038, 0.5661], ["Ga", 0.6661, 0.8386, 0.5629], ["Ga", 0.4912, 0.9949, 0.561], ["Ga", 0.6625, 0.326, 0.564], ["Ga", 0.8315, 0.6667, 0.5631], ["Ga", 0.8427, 0.1755, 0.5629], ["N", 0.1665, 0.677, 0.5496], ["N", 0.3306, 0.9961, 0.5453], ["N", 0.1656, 0.1641, 0.5456], ["N", 0.3371, 0.4995, 0.5491], ["N", 0.4943, 0.8284, 0.5495], ["N", 0.5009, 0.3341, 0.549], ["N", 0.6667, 0.6693, 0.5501], ["N", 0.8348, 0.0057, 0.5487], ["N", 0.6678, 0.1633, 0.5497], ["N", 0.828, 0.4956, 0.5495], ["N", 0.9912, 0.8287, 0.5462], ["N", 0.0109, 0.3397, 0.549], ["Ga", 0.1698, 0.6697, 0.5094], ["Ga", 0.3335, 0.9969, 0.507], ["Ga", 0.1658, 0.1682, 0.5064], ["Ga", 0.3351, 0.5011, 0.5104], ["Ga", 0.4988, 0.8316, 0.5102], ["Ga", 0.504, 0.3381, 0.5089], ["Ga", 0.6662, 0.6671, 0.5106], ["Ga", 0.8302, 1.0, 0.5087], ["Ga", 0.6665, 0.1663, 0.5101], ["Ga", 0.831, 0.4996, 0.5092], ["Ga", 0.9988, 0.8304, 0.5077], ["Ga", 0.0014, 0.3326, 0.509], ["N", 0.0, 0.5, 0.4964], ["N", 0.1667, 0.8333, 0.4964], ["N", 0.0, 0.0, 0.4964], ["N", 0.1667, 0.3333, 0.4964], ["N", 0.3333, 0.6667, 0.4964], ["N", 0.3333, 0.1667, 0.4964], ["N", 0.5, 0.5, 0.4964], ["N", 0.6667, 0.8333, 0.4964], ["N", 0.5, 0.0, 0.4964], ["N", 0.6667, 0.3333, 0.4964], ["N", 0.8333, 0.6667, 0.4964], ["N", 0.8333, 0.1667, 0.4964], ["Ga", 0.0, 0.5, 0.4573], ["Ga", 0.1667, 0.8333, 0.4573], ["Ga", 0.0, 0.0, 0.4573], ["Ga", 0.1667, 0.3333, 0.4573], ["Ga", 0.3333, 0.6667, 0.4573], ["Ga", 0.3333, 0.1667, 0.4573], ["Ga", 0.5, 0.5, 0.4573], ["Ga", 0.6667, 0.8333, 0.4573], ["Ga", 0.5, 0.0, 0.4573], ["Ga", 0.6667, 0.3333, 0.4573], ["Ga", 0.8333, 0.6667, 0.4573], ["Ga", 0.8333, 0.1667, 0.4573], ["N", 0.1667, 0.6667, 0.4445], ["N", 0.3333, 1.0, 0.4445], ["N", 0.1667, 0.1667, 0.4445], ["N", 0.3333, 0.5, 0.4445], ["N", 0.5, 0.8333, 0.4445], ["N", 0.5, 0.3333, 0.4445], ["N", 0.6667, 0.6667, 0.4445], ["N", 0.8333, 1.0, 0.4445], ["N", 0.6667, 0.1667, 0.4445], ["N", 0.8333, 0.5, 0.4445], ["N", 0.0, 0.8333, 0.4445], ["N", 1.0, 0.3333, 0.4445], ["Ga", 0.1667, 0.6667, 0.4053], ["Ga", 0.3333, 1.0, 0.4053], ["Ga", 0.1667, 0.1667, 0.4053], ["Ga", 0.3333, 0.5, 0.4053], ["Ga", 0.5, 0.8333, 0.4053], ["Ga", 0.5, 0.3333, 0.4053], ["Ga", 0.6667, 0.6667, 0.4053], ["Ga", 0.8333, 1.0, 0.4053], ["Ga", 0.6667, 0.1667, 0.4053], ["Ga", 0.8333, 0.5, 0.4053], ["Ga", 0.0, 0.8333, 0.4053], ["Ga", 1.0, 0.3333, 0.4053], ["N", 0.0, 0.5, 0.3925], ["N", 0.1667, 0.8333, 0.3925], ["N", 0.0, 0.0, 0.3925], ["N", 0.1667, 0.3333, 0.3925], ["N", 0.3333, 0.6667, 0.3925], ["N", 0.3333, 0.1667, 0.3925], ["N", 0.5, 0.5, 0.3925], ["N", 0.6667, 0.8333, 0.3925], ["N", 0.5, 0.0, 0.3925], ["N", 0.6667, 0.3333, 0.3925], ["N", 0.8333, 0.6667, 0.3925], ["N", 0.8333, 0.1667, 0.3925], ["Ga", 0.0, 0.5, 0.3534], ["Ga", 0.1667, 0.8333, 0.3534], ["Ga", 0.0, 0.0, 0.3534], ["Ga", 0.1667, 0.3333, 0.3534], ["Ga", 0.3333, 0.6667, 0.3534], ["Ga", 0.3333, 0.1667, 0.3534], ["Ga", 0.5, 0.5, 0.3534], ["Ga", 0.6667, 0.8333, 0.3534], ["Ga", 0.5, 0.0, 0.3534], ["Ga", 0.6667, 0.3333, 0.3534], ["Ga", 0.8333, 0.6667, 0.3534], ["Ga", 0.8333, 0.1667, 0.3534], ["N", 0.1667, 0.6667, 0.3406], ["N", 0.3333, 1.0, 0.3406], ["N", 0.1667, 0.1667, 0.3406], ["N", 0.3333, 0.5, 0.3406], ["N", 0.5, 0.8333, 0.3406], ["N", 0.5, 0.3333, 0.3406], ["N", 0.6667, 0.6667, 0.3406], ["N", 0.8333, 1.0, 0.3406], ["N", 0.6667, 0.1667, 0.3406], ["N", 0.8333, 0.5, 0.3406], ["N", 0.0, 0.8333, 0.3406], ["N", 1.0, 0.3333, 0.3406], ["H", 0.3333, 1.0, 0.3202], ["H", 0.1667, 0.1667, 0.3202], ["H", 0.3333, 0.5, 0.3202], ["H", 0.5, 0.8333, 0.3202], ["H", 0.6667, 0.6667, 0.3202], ["H", 0.6667, 0.1667, 0.3202], ["H", 0.8333, 0.5, 0.3202], ["H", 0.0, 0.8333, 0.3202], ["H", 1.0, 0.3333, 0.3202], ["Ga", 0.0069, 0.4972, 0.9997], ["Ga", 0.1696, 0.8287, 0.9998], ["Ga", 0.9974, 0.0075, 0.9984], ["Ga", 0.1702, 0.3315, 0.0087], ["Ga", 0.3337, 0.6645, 0.0006], ["Ga", 0.3297, 0.1599, 0.9984], ["Ga", 0.5019, 0.4947, 0.9984], ["Ga", 0.6635, 0.8362, 0.9987], ["Ga", 0.4996, 0.0019, 0.9996], ["Ga", 0.6774, 0.3361, 0.9986], ["Ga", 0.8414, 0.6741, 0.9972], ["Ga", 0.8348, 0.1647, 0.0101], ["N", 0.1672, 0.6623, 0.0136], ["N", 0.3333, 0.9986, 0.0129], ["N", 0.1679, 0.1641, 0.0137], ["N", 0.3383, 0.4982, 0.0134], ["N", 0.4986, 0.8344, 0.0128], ["N", 0.5032, 0.328, 0.0111], ["N", 0.668, 0.6674, 0.0106], ["N", 0.8306, 0.9958, 0.0142], ["N", 0.6689, 0.1681, 0.0135], ["N", 0.8406, 0.5048, 0.0114], ["N", 0.0044, 0.8408, 0.0114], ["N", 0.0027, 0.3312, 0.0152], ["Ga", 0.167, 0.6669, 0.0522], ["Ga", 0.3329, 0.9995, 0.0517], ["Ga", 0.167, 0.1634, 0.053], ["Ga", 0.3369, 0.5026, 0.053], ["Ga", 0.5003, 0.834, 0.0517], ["Ga", 0.5001, 0.3324, 0.0509], ["Ga", 0.6675, 0.6668, 0.0507], ["Ga", 0.833, 0.9961, 0.0533], ["Ga", 0.6635, 0.1668, 0.0531], ["Ga", 0.8342, 0.5014, 0.0511], ["Ga", 0.0006, 0.8336, 0.0509], ["Ga", 0.0009, 0.3357, 0.0546], ["N", 0.0, 0.5, 0.0647], ["N", 0.1667, 0.8333, 0.0647], ["N", 0.0, 0.0, 0.0647], ["N", 0.1667, 0.3333, 0.0647], ["N", 0.3333, 0.6667, 0.0647], ["N", 0.3333, 0.1667, 0.0647], ["N", 0.5, 0.5, 0.0647], ["N", 0.6667, 0.8333, 0.0647], ["N", 0.5, 0.0, 0.0647], ["N", 0.6667, 0.3333, 0.0647], ["N", 0.8333, 0.6667, 0.0647], ["N", 0.8333, 0.1667, 0.0647], ["Ga", 0.0, 0.5, 0.1039], ["Ga", 0.1667, 0.8333, 0.1039], ["Ga", 0.0, 0.0, 0.1039], ["Ga", 0.1667, 0.3333, 0.1039], ["Ga", 0.3333, 0.6667, 0.1039], ["Ga", 0.3333, 0.1667, 0.1039], ["Ga", 0.5, 0.5, 0.1039], ["Ga", 0.6667, 0.8333, 0.1039], ["Ga", 0.5, 0.0, 0.1039], ["Ga", 0.6667, 0.3333, 0.1039], ["Ga", 0.8333, 0.6667, 0.1039], ["Ga", 0.8333, 0.1667, 0.1039], ["N", 0.1667, 0.6667, 0.1167], ["N", 0.3333, 1.0, 0.1167], ["N", 0.1667, 0.1667, 0.1167], ["N", 0.3333, 0.5, 0.1167], ["N", 0.5, 0.8333, 0.1167], ["N", 0.5, 0.3333, 0.1167], ["N", 0.6667, 0.6667, 0.1167], ["N", 0.8333, 1.0, 0.1167], ["N", 0.6667, 0.1667, 0.1167], ["N", 0.8333, 0.5, 0.1167], ["N", 0.0, 0.8333, 0.1167], ["N", 1.0, 0.3333, 0.1167], ["Ga", 0.1667, 0.6667, 0.1558], ["Ga", 0.3333, 1.0, 0.1558], ["Ga", 0.1667, 0.1667, 0.1558], ["Ga", 0.3333, 0.5, 0.1558], ["Ga", 0.5, 0.8333, 0.1558], ["Ga", 0.5, 0.3333, 0.1558], ["Ga", 0.6667, 0.6667, 0.1558], ["Ga", 0.8333, 1.0, 0.1558], ["Ga", 0.6667, 0.1667, 0.1558], ["Ga", 0.8333, 0.5, 0.1558], ["Ga", 0.0, 0.8333, 0.1558], ["Ga", 1.0, 0.3333, 0.1558], ["N", 0.0, 0.5, 0.1686], ["N", 0.1667, 0.8333, 0.1686], ["N", 0.0, 0.0, 0.1686], ["N", 0.1667, 0.3333, 0.1686], ["N", 0.3333, 0.6667, 0.1686], ["N", 0.3333, 0.1667, 0.1686], ["N", 0.5, 0.5, 0.1686], ["N", 0.6667, 0.8333, 0.1686], ["N", 0.5, 0.0, 0.1686], ["N", 0.6667, 0.3333, 0.1686], ["N", 0.8333, 0.6667, 0.1686], ["N", 0.8333, 0.1667, 0.1686], ["Ga", 0.0, 0.5, 0.2078], ["Ga", 0.1667, 0.8333, 0.2078], ["Ga", 0.0, 0.0, 0.2078], ["Ga", 0.1667, 0.3333, 0.2078], ["Ga", 0.3333, 0.6667, 0.2078], ["Ga", 0.3333, 0.1667, 0.2078], ["Ga", 0.5, 0.5, 0.2078], ["Ga", 0.6667, 0.8333, 0.2078], ["Ga", 0.5, 0.0, 0.2078], ["Ga", 0.6667, 0.3333, 0.2078], ["Ga", 0.8333, 0.6667, 0.2078], ["Ga", 0.8333, 0.1667, 0.2078], ["N", 0.1667, 0.6667, 0.2206], ["N", 0.3333, 1.0, 0.2206], ["N", 0.1667, 0.1667, 0.2206], ["N", 0.3333, 0.5, 0.2206], ["N", 0.5, 0.8333, 0.2206], ["N", 0.5, 0.3333, 0.2206], ["N", 0.6667, 0.6667, 0.2206], ["N", 0.8333, 1.0, 0.2206], ["N", 0.6667, 0.1667, 0.2206], ["N", 0.8333, 0.5, 0.2206], ["N", 0.0, 0.8333, 0.2206], ["N", 1.0, 0.3333, 0.2206], ["H", 0.3333, 1.0, 0.241], ["H", 0.1667, 0.1667, 0.241], ["H", 0.3333, 0.5, 0.241], ["H", 0.5, 0.8333, 0.241], ["H", 0.6667, 0.6667, 0.241], ["H", 0.6667, 0.1667, 0.241], ["H", 0.8333, 0.5, 0.241], ["H", 0.0, 0.8333, 0.241], ["H", 1.0, 0.3333, 0.241], ["N", 0.2042, 0.9982, 0.7434], ["O", 0.3331, 0.64, 0.9649], ["O", 0.499, 0.4772, 0.9615], ["O", 0.1696, 0.1957, 0.7057], ["La", 0.5222, 0.6866, 0.6247], ["La", 0.1197, 0.776, 0.8748], ["O", 0.7283, 0.7846, 0.7372], ["La", 0.4802, 0.8918, 0.691], ["O", 0.9268, 0.5334, 0.864], ["O", 0.4411, 0.2331, 0.7908], ["O", 0.3318, 0.7667, 0.8563], ["La", 0.0924, 0.4059, 0.6201], ["O", 0.0204, 0.45, 0.9651], ["O", 0.571, 0.0495, 0.8363], ["N", 0.0228, 0.0095, 0.7886], ["O", 0.6779, 0.8746, 0.5991], ["O", 0.0249, 0.9121, 0.8967], ["O", 0.6996, 0.5181, 0.9162], ["La", 0.234, 0.0087, 0.8086], ["O", 0.9899, 0.0494, 0.9633], ["La", 0.669, 0.2112, 0.8036], ["La", 0.7393, 0.7256, 0.689], ["O", 0.1528, 0.9198, 0.5938], ["O", 0.6902, 0.4116, 0.8253], ["La", 0.7165, 0.0026, 0.7488], ["O", 0.8746, 0.2106, 0.5988], ["La", 0.6891, 0.2876, 0.6928], ["O", 0.2777, 0.0548, 0.8535], ["O", 0.4159, 0.3799, 0.7351], ["O", 0.8719, 0.6831, 0.5985], ["La", 0.0953, 0.9385, 0.9418], ["O", 0.6815, 0.21, 0.7548], ["O", 0.1496, 0.3902, 0.6668], ["La", 0.5082, 0.2844, 0.939], ["O", 0.8633, 0.2973, 0.9132], ["O", 0.7137, 0.0526, 0.7008], ["N", 0.1819, 0.3653, 0.8889], ["O", 0.1338, 0.5967, 0.913], ["O", 0.7126, 0.5035, 0.6808], ["La", 0.3736, 0.8259, 0.9365], ["La", 0.7804, 0.5039, 0.6315], ["La", 0.2052, 0.0075, 0.6887], ["O", 0.4497, 0.9999, 0.5963], ["O", 0.9551, 0.1786, 0.74], ["La", 0.4481, 0.6164, 0.7433], ["O", 0.7445, 0.7181, 0.6437], ["O", 0.1895, 0.2752, 0.5968], ["O", 0.0521, 0.81, 0.8311], ["O", 0.7081, 0.3293, 0.962], ["O", 0.3018, 0.1454, 0.9619], ["O", 0.9211, 0.3834, 0.7067], ["La", 0.0938, 0.5636, 0.6827], ["O", 0.5886, 0.9917, 0.9113], ["O", 0.7342, 0.2651, 0.6516], ["La", 0.4547, 0.1857, 0.7454], ["O", 0.3379, 0.8897, 0.79], ["La", 0.1583, 0.1852, 0.7528], ["La", 0.9561, 0.1682, 0.6911], ["O", 0.8603, 0.694, 0.9603], ["La", 0.9095, 0.5217, 0.9356], ["La", 0.4692, 0.0385, 0.8766], ["O", 0.4548, 0.1003, 0.7009], ["La", 0.3876, 0.2558, 0.6129], ["La", 0.6702, 0.4544, 0.8722], ["La", 0.9251, 0.5837, 0.8149], ["La", 0.3516, 0.3913, 0.686], ["O", 0.9074, 0.3705, 0.7994], ["O", 0.7, 0.9726, 0.796], ["La", 0.6458, 0.6774, 0.938], ["O", 0.5173, 0.0308, 0.9634], ["N", 0.509, 0.4873, 0.6035], ["La", 0.8658, 0.9428, 0.8214], ["O", 0.7808, 0.6899, 0.8], ["O", 0.4703, 0.8717, 0.6452], ["La", 0.9655, 0.4022, 0.7534], ["O", 0.2057, 0.5445, 0.7403], ["O", 0.9411, 0.9569, 0.6768], ["N", 0.288, 0.6229, 0.6021], ["O", 0.4754, 0.8427, 0.7391], ["La", 0.9163, 0.8032, 0.7618], ["O", 0.5089, 0.2549, 0.8927], ["La", 0.9698, 0.3333, 0.874], ["La", 0.9543, 0.8888, 0.6261], ["La", 0.466, 0.8267, 0.8141], ["La", 0.1503, 0.1319, 0.8766], ["La", 0.2467, 0.8067, 0.6219], ["O", 0.532, 0.5384, 0.8511], ["La", 0.2355, 0.7873, 0.748], ["O", 0.6425, 0.3054, 0.6005], ["O", 0.2307, 0.7946, 0.6998], ["O", 0.3511, 0.2356, 0.6571], ["La", 0.3659, 0.5818, 0.8735], ["O", 0.6665, 0.8664, 0.9625], ["O", 0.28, 0.925, 0.9081], ["La", 0.7375, 0.1037, 0.943], ["O", 0.439, 0.6358, 0.9147], ["O", 0.4516, 0.6253, 0.7904], ["N", 0.0277, 0.5625, 0.6393], ["O", 0.1783, 0.8118, 0.9635], ["La", 0.6553, 0.0912, 0.6199], ["O", 0.1276, 0.8873, 0.6495], ["O", 0.4941, 0.6522, 0.6907], ["La", 0.5497, 0.4952, 0.8065], ["O", 0.971, 0.1228, 0.8534], ["O", 0.9971, 0.6392, 0.7654], ["La", 0.2023, 0.4584, 0.9359]]}, "structure_after_r2scan": {"lattice_angstrom": [[9.567, 5.524, 0.0], [-9.567, 5.524, 0.0], [0.0, 0.0, 50.001]], "sites_fractional": [["Ga", 0.0009, 0.5067, 0.556], ["Ga", 0.1571, 0.8509, 0.5585], ["Ga", 0.017, 0.9991, 0.5596], ["Ga", 0.1763, 0.3329, 0.5623], ["Ga", 0.3269, 0.6604, 0.566], ["Ga", 0.3281, 0.1609, 0.5527], ["Ga", 0.5004, 0.5035, 0.5661], ["Ga", 0.6691, 0.8403, 0.564], ["Ga", 0.4878, 0.9938, 0.5605], ["Ga", 0.6594, 0.3239, 0.5637], ["Ga", 0.831, 0.6692, 0.5622], ["Ga", 0.8423, 0.1717, 0.5635], ["N", 0.166, 0.6794, 0.5498], ["N", 0.3303, 0.9977, 0.5445], ["N", 0.1665, 0.1699, 0.5453], ["N", 0.3352, 0.5016, 0.5491], ["N", 0.4962, 0.8297, 0.5498], ["N", 0.4981, 0.3321, 0.5491], ["N", 0.6644, 0.6694, 0.55], ["N", 0.8438, 0.0048, 0.5505], ["N", 0.6669, 0.1612, 0.5497], ["N", 0.8264, 0.4953, 0.5497], ["N", 0.9869, 0.826, 0.5446], ["N", 0.0078, 0.3405, 0.5493], ["Ga", 0.1695, 0.67, 0.5096], ["Ga", 0.3339, 0.9986, 0.5068], ["Ga", 0.1649, 0.1672, 0.5073], ["Ga", 0.3345, 0.5008, 0.5106], ["Ga", 0.4996, 0.8317, 0.5107], ["Ga", 0.5022, 0.3366, 0.5095], ["Ga", 0.6658, 0.6675, 0.5108], ["Ga", 0.8342, 0.9997, 0.5106], ["Ga", 0.6669, 0.1658, 0.5104], ["Ga", 0.8308, 0.4998, 0.5095], ["Ga", 0.9977, 0.832, 0.5074], ["Ga", 0.0012, 0.3326, 0.5095], ["N", 0.0, 0.5, 0.4964], ["N", 0.1667, 0.8333, 0.4964], ["N", 0.0, 0.0, 0.4964], ["N", 0.1667, 0.3333, 0.4964], ["N", 0.3333, 0.6667, 0.4964], ["N", 0.3333, 0.1667, 0.4964], ["N", 0.5, 0.5, 0.4964], ["N", 0.6667, 0.8333, 0.4964], ["N", 0.5, 0.0, 0.4964], ["N", 0.6667, 0.3333, 0.4964], ["N", 0.8333, 0.6667, 0.4964], ["N", 0.8333, 0.1667, 0.4964], ["Ga", 0.0, 0.5, 0.4573], ["Ga", 0.1667, 0.8333, 0.4573], ["Ga", 0.0, 0.0, 0.4573], ["Ga", 0.1667, 0.3333, 0.4573], ["Ga", 0.3333, 0.6667, 0.4573], ["Ga", 0.3333, 0.1667, 0.4573], ["Ga", 0.5, 0.5, 0.4573], ["Ga", 0.6667, 0.8333, 0.4573], ["Ga", 0.5, 0.0, 0.4573], ["Ga", 0.6667, 0.3333, 0.4573], ["Ga", 0.8333, 0.6667, 0.4573], ["Ga", 0.8333, 0.1667, 0.4573], ["N", 0.1667, 0.6667, 0.4445], ["N", 0.3333, 1.0, 0.4445], ["N", 0.1667, 0.1667, 0.4445], ["N", 0.3333, 0.5, 0.4445], ["N", 0.5, 0.8333, 0.4445], ["N", 0.5, 0.3333, 0.4445], ["N", 0.6667, 0.6667, 0.4445], ["N", 0.8333, 1.0, 0.4445], ["N", 0.6667, 0.1667, 0.4445], ["N", 0.8333, 0.5, 0.4445], ["N", 0.0, 0.8333, 0.4445], ["N", 1.0, 0.3333, 0.4445], ["Ga", 0.1667, 0.6667, 0.4053], ["Ga", 0.3333, 1.0, 0.4053], ["Ga", 0.1667, 0.1667, 0.4053], ["Ga", 0.3333, 0.5, 0.4053], ["Ga", 0.5, 0.8333, 0.4053], ["Ga", 0.5, 0.3333, 0.4053], ["Ga", 0.6667, 0.6667, 0.4053], ["Ga", 0.8333, 1.0, 0.4053], ["Ga", 0.6667, 0.1667, 0.4053], ["Ga", 0.8333, 0.5, 0.4053], ["Ga", 0.0, 0.8333, 0.4053], ["Ga", 1.0, 0.3333, 0.4053], ["N", 0.0, 0.5, 0.3925], ["N", 0.1667, 0.8333, 0.3925], ["N", 0.0, 0.0, 0.3925], ["N", 0.1667, 0.3333, 0.3925], ["N", 0.3333, 0.6667, 0.3925], ["N", 0.3333, 0.1667, 0.3925], ["N", 0.5, 0.5, 0.3925], ["N", 0.6667, 0.8333, 0.3925], ["N", 0.5, 0.0, 0.3925], ["N", 0.6667, 0.3333, 0.3925], ["N", 0.8333, 0.6667, 0.3925], ["N", 0.8333, 0.1667, 0.3925], ["Ga", 0.0, 0.5, 0.3534], ["Ga", 0.1667, 0.8333, 0.3534], ["Ga", 0.0, 0.0, 0.3534], ["Ga", 0.1667, 0.3333, 0.3534], ["Ga", 0.3333, 0.6667, 0.3534], ["Ga", 0.3333, 0.1667, 0.3534], ["Ga", 0.5, 0.5, 0.3534], ["Ga", 0.6667, 0.8333, 0.3534], ["Ga", 0.5, 0.0, 0.3534], ["Ga", 0.6667, 0.3333, 0.3534], ["Ga", 0.8333, 0.6667, 0.3534], ["Ga", 0.8333, 0.1667, 0.3534], ["N", 0.1667, 0.6667, 0.3406], ["N", 0.3333, 1.0, 0.3406], ["N", 0.1667, 0.1667, 0.3406], ["N", 0.3333, 0.5, 0.3406], ["N", 0.5, 0.8333, 0.3406], ["N", 0.5, 0.3333, 0.3406], ["N", 0.6667, 0.6667, 0.3406], ["N", 0.8333, 1.0, 0.3406], ["N", 0.6667, 0.1667, 0.3406], ["N", 0.8333, 0.5, 0.3406], ["N", 0.0, 0.8333, 0.3406], ["N", 1.0, 0.3333, 0.3406], ["H", 0.3333, 1.0, 0.3202], ["H", 0.1667, 0.1667, 0.3202], ["H", 0.3333, 0.5, 0.3202], ["H", 0.5, 0.8333, 0.3202], ["H", 0.6667, 0.6667, 0.3202], ["H", 0.6667, 0.1667, 0.3202], ["H", 0.8333, 0.5, 0.3202], ["H", 0.0, 0.8333, 0.3202], ["H", 1.0, 0.3333, 0.3202], ["Ga", 0.0048, 0.4995, 0.9994], ["Ga", 0.168, 0.8296, 0.9998], ["Ga", 0.997, 0.0082, 0.9981], ["Ga", 0.1693, 0.3322, 0.0074], ["Ga", 0.3317, 0.6637, 0.9994], ["Ga", 0.3284, 0.1602, 0.9983], ["Ga", 0.4999, 0.494, 0.9985], ["Ga", 0.6627, 0.8368, 0.9983], ["Ga", 0.4975, 0.0009, 0.9993], ["Ga", 0.6745, 0.3356, 0.9983], ["Ga", 0.8383, 0.6746, 0.9971], ["Ga", 0.8352, 0.1659, 0.0088], ["N", 0.1666, 0.6633, 0.0135], ["N", 0.3323, 0.999, 0.013], ["N", 0.1671, 0.1653, 0.0137], ["N", 0.337, 0.4987, 0.0133], ["N", 0.4969, 0.8335, 0.0126], ["N", 0.5017, 0.3277, 0.0115], ["N", 0.666, 0.6678, 0.0108], ["N", 0.83, 0.9968, 0.014], ["N", 0.6685, 0.168, 0.0132], ["N", 0.8379, 0.5049, 0.0115], ["N", 0.0027, 0.8408, 0.0116], ["N", 0.0024, 0.3329, 0.0148], ["Ga", 0.1671, 0.6669, 0.0518], ["Ga", 0.3328, 0.9996, 0.0515], ["Ga", 0.167, 0.164, 0.0526], ["Ga", 0.3364, 0.5025, 0.0525], ["Ga", 0.4998, 0.8337, 0.0513], ["Ga", 0.4999, 0.3322, 0.0508], ["Ga", 0.6672, 0.6669, 0.0505], ["Ga", 0.8328, 0.9965, 0.0529], ["Ga", 0.6638, 0.1668, 0.0526], ["Ga", 0.8338, 0.5016, 0.0508], ["Ga", 0.0003, 0.8338, 0.0507], ["Ga", 0.0009, 0.3356, 0.054], ["N", 0.0, 0.5, 0.0647], ["N", 0.1667, 0.8333, 0.0647], ["N", 0.0, 0.0, 0.0647], ["N", 0.1667, 0.3333, 0.0647], ["N", 0.3333, 0.6667, 0.0647], ["N", 0.3333, 0.1667, 0.0647], ["N", 0.5, 0.5, 0.0647], ["N", 0.6667, 0.8333, 0.0647], ["N", 0.5, 0.0, 0.0647], ["N", 0.6667, 0.3333, 0.0647], ["N", 0.8333, 0.6667, 0.0647], ["N", 0.8333, 0.1667, 0.0647], ["Ga", 0.0, 0.5, 0.1039], ["Ga", 0.1667, 0.8333, 0.1039], ["Ga", 0.0, 0.0, 0.1039], ["Ga", 0.1667, 0.3333, 0.1039], ["Ga", 0.3333, 0.6667, 0.1039], ["Ga", 0.3333, 0.1667, 0.1039], ["Ga", 0.5, 0.5, 0.1039], ["Ga", 0.6667, 0.8333, 0.1039], ["Ga", 0.5, 0.0, 0.1039], ["Ga", 0.6667, 0.3333, 0.1039], ["Ga", 0.8333, 0.6667, 0.1039], ["Ga", 0.8333, 0.1667, 0.1039], ["N", 0.1667, 0.6667, 0.1167], ["N", 0.3333, 1.0, 0.1167], ["N", 0.1667, 0.1667, 0.1167], ["N", 0.3333, 0.5, 0.1167], ["N", 0.5, 0.8333, 0.1167], ["N", 0.5, 0.3333, 0.1167], ["N", 0.6667, 0.6667, 0.1167], ["N", 0.8333, 1.0, 0.1167], ["N", 0.6667, 0.1667, 0.1167], ["N", 0.8333, 0.5, 0.1167], ["N", 0.0, 0.8333, 0.1167], ["N", 1.0, 0.3333, 0.1167], ["Ga", 0.1667, 0.6667, 0.1558], ["Ga", 0.3333, 1.0, 0.1558], ["Ga", 0.1667, 0.1667, 0.1558], ["Ga", 0.3333, 0.5, 0.1558], ["Ga", 0.5, 0.8333, 0.1558], ["Ga", 0.5, 0.3333, 0.1558], ["Ga", 0.6667, 0.6667, 0.1558], ["Ga", 0.8333, 1.0, 0.1558], ["Ga", 0.6667, 0.1667, 0.1558], ["Ga", 0.8333, 0.5, 0.1558], ["Ga", 0.0, 0.8333, 0.1558], ["Ga", 1.0, 0.3333, 0.1558], ["N", 0.0, 0.5, 0.1686], ["N", 0.1667, 0.8333, 0.1686], ["N", 0.0, 0.0, 0.1686], ["N", 0.1667, 0.3333, 0.1686], ["N", 0.3333, 0.6667, 0.1686], ["N", 0.3333, 0.1667, 0.1686], ["N", 0.5, 0.5, 0.1686], ["N", 0.6667, 0.8333, 0.1686], ["N", 0.5, 0.0, 0.1686], ["N", 0.6667, 0.3333, 0.1686], ["N", 0.8333, 0.6667, 0.1686], ["N", 0.8333, 0.1667, 0.1686], ["Ga", 0.0, 0.5, 0.2078], ["Ga", 0.1667, 0.8333, 0.2078], ["Ga", 0.0, 0.0, 0.2078], ["Ga", 0.1667, 0.3333, 0.2078], ["Ga", 0.3333, 0.6667, 0.2078], ["Ga", 0.3333, 0.1667, 0.2078], ["Ga", 0.5, 0.5, 0.2078], ["Ga", 0.6667, 0.8333, 0.2078], ["Ga", 0.5, 0.0, 0.2078], ["Ga", 0.6667, 0.3333, 0.2078], ["Ga", 0.8333, 0.6667, 0.2078], ["Ga", 0.8333, 0.1667, 0.2078], ["N", 0.1667, 0.6667, 0.2206], ["N", 0.3333, 1.0, 0.2206], ["N", 0.1667, 0.1667, 0.2206], ["N", 0.3333, 0.5, 0.2206], ["N", 0.5, 0.8333, 0.2206], ["N", 0.5, 0.3333, 0.2206], ["N", 0.6667, 0.6667, 0.2206], ["N", 0.8333, 1.0, 0.2206], ["N", 0.6667, 0.1667, 0.2206], ["N", 0.8333, 0.5, 0.2206], ["N", 0.0, 0.8333, 0.2206], ["N", 1.0, 0.3333, 0.2206], ["H", 0.3333, 1.0, 0.241], ["H", 0.1667, 0.1667, 0.241], ["H", 0.3333, 0.5, 0.241], ["H", 0.5, 0.8333, 0.241], ["H", 0.6667, 0.6667, 0.241], ["H", 0.6667, 0.1667, 0.241], ["H", 0.8333, 0.5, 0.241], ["H", 0.0, 0.8333, 0.241], ["H", 1.0, 0.3333, 0.241], ["N", 0.1473, 0.9749, 0.7411], ["O", 0.3266, 0.636, 0.964], ["O", 0.4942, 0.4725, 0.9622], ["O", 0.1386, 0.189, 0.7042], ["La", 0.5089, 0.6833, 0.6264], ["La", 0.1091, 0.7707, 0.8734], ["O", 0.7019, 0.7822, 0.7369], ["La", 0.4495, 0.8744, 0.6889], ["O", 0.9093, 0.5323, 0.8636], ["O", 0.396, 0.2447, 0.7898], ["O", 0.328, 0.7746, 0.858], ["La", 0.0763, 0.4071, 0.6204], ["O", 0.0089, 0.4512, 0.965], ["O", 0.5345, 0.0482, 0.8346], ["N", 0.996, 0.0045, 0.7903], ["O", 0.6765, 0.8726, 0.6005], ["O", 0.9994, 0.891, 0.8968], ["O", 0.6858, 0.516, 0.9166], ["La", 0.2112, 0.0118, 0.8084], ["O", 0.9908, 0.0525, 0.9633], ["La", 0.6407, 0.2057, 0.8015], ["La", 0.729, 0.7236, 0.6884], ["O", 0.1378, 0.9744, 0.5856], ["O", 0.6641, 0.404, 0.8248], ["La", 0.6824, 0.9969, 0.7466], ["O", 0.8635, 0.2063, 0.5996], ["La", 0.6583, 0.2794, 0.6931], ["O", 0.2366, 0.0406, 0.8544], ["O", 0.3932, 0.3818, 0.7332], ["O", 0.8749, 0.6983, 0.5974], ["La", 0.088, 0.9332, 0.9409], ["O", 0.6487, 0.2122, 0.7528], ["O", 0.1082, 0.3881, 0.6669], ["La", 0.4989, 0.2807, 0.938], ["O", 0.8722, 0.3038, 0.9145], ["O", 0.6789, 0.0473, 0.6995], ["N", 0.1574, 0.364, 0.8859], ["O", 0.1256, 0.6164, 0.9137], ["O", 0.7802, 0.5359, 0.6817], ["La", 0.3622, 0.8245, 0.9354], ["La", 0.7642, 0.5091, 0.629], ["La", 0.1806, 0.0064, 0.6882], ["O", 0.4309, 0.9976, 0.595], ["O", 0.9241, 0.1663, 0.7398], ["La", 0.4252, 0.6101, 0.7463], ["O", 0.7297, 0.7048, 0.6431], ["O", 0.1788, 0.2819, 0.5973], ["O", 0.0936, 0.7826, 0.8259], ["O", 0.6985, 0.3269, 0.9618], ["O", 0.2978, 0.1444, 0.9622], ["O", 0.8864, 0.3599, 0.7073], ["La", 0.0206, 0.5602, 0.6806], ["O", 0.5802, 0.9969, 0.9105], ["O", 0.7163, 0.2598, 0.6523], ["La", 0.4205, 0.1715, 0.7467], ["O", 0.3549, 0.9477, 0.7822], ["La", 0.1276, 0.1743, 0.7518], ["La", 0.9261, 0.1684, 0.6904], ["O", 0.8527, 0.6932, 0.9605], ["La", 0.8937, 0.5238, 0.9352], ["La", 0.4502, 0.0383, 0.8763], ["O", 0.4209, 0.0887, 0.7024], ["La", 0.3709, 0.2574, 0.6144], ["La", 0.6599, 0.4604, 0.8713], ["La", 0.9041, 0.5762, 0.8129], ["La", 0.3152, 0.4014, 0.6871], ["O", 0.8806, 0.3613, 0.7985], ["O", 0.6624, 0.9761, 0.7944], ["La", 0.6253, 0.6704, 0.9375], ["O", 0.5101, 0.0262, 0.9634], ["N", 0.503, 0.4886, 0.6033], ["La", 0.822, 0.9421, 0.819], ["O", 0.7653, 0.6889, 0.8006], ["O", 0.4504, 0.8733, 0.6431], ["La", 0.9461, 0.3981, 0.7525], ["O", 0.1859, 0.5396, 0.7422], ["O", 0.9111, 0.9496, 0.6734], ["N", 0.2805, 0.6264, 0.6022], ["O", 0.4437, 0.8246, 0.7363], ["La", 0.8963, 0.8021, 0.7608], ["O", 0.5084, 0.2574, 0.892], ["La", 0.9423, 0.3227, 0.8717], ["La", 0.9294, 0.8944, 0.6262], ["La", 0.4242, 0.8335, 0.8118], ["La", 0.1112, 0.116, 0.8774], ["La", 0.2325, 0.8053, 0.621], ["O", 0.5195, 0.5404, 0.8511], ["La", 0.2098, 0.7849, 0.7452], ["O", 0.6343, 0.3026, 0.5999], ["O", 0.1971, 0.7848, 0.6969], ["O", 0.3714, 0.2822, 0.6584], ["La", 0.353, 0.582, 0.8712], ["O", 0.6663, 0.8671, 0.9623], ["O", 0.2708, 0.937, 0.9096], ["La", 0.7291, 0.1035, 0.942], ["O", 0.4216, 0.6309, 0.9132], ["O", 0.4298, 0.633, 0.7926], ["N", 0.0124, 0.5737, 0.6352], ["O", 0.1721, 0.8114, 0.9638], ["La", 0.639, 0.0934, 0.6195], ["O", 0.1363, 0.9286, 0.6443], ["O", 0.4871, 0.6566, 0.6824], ["La", 0.5271, 0.4931, 0.8066], ["O", 0.9331, 0.1081, 0.854], ["O", 0.976, 0.6332, 0.7638], ["La", 0.1753, 0.4581, 0.9325]]}, "definitions": "The barrier for holes is the channel's valence edge less the insulator's, and that for electrons is the insulator's conduction edge less the channel's. By our own rule, the glass's valence edge passes over one filled level for every 20 anions, which in oxides usually puts it 0.2 to 0.7 eV under the highest, and with nitrogen can put it further. Its conduction edge passes over up to as many empty levels that are spread over fewer than ten atoms.", "notes_on_the_results": {"caveats": ["Half or more of this design's stacks partly crystallised, so its mean barriers aren't those of a wholly amorphous insulator."]}, "run_times": ["r²SCAN and HSE06 on the channel's crystal (4 atoms): 11 s on 16 vCPUs (Intel Xeon).", "melt, quench and vibrations of the glass with PET-MAD, 6 runs (90 atoms): 1,530 to 3,086 s each on 4 vCPUs (AMD EPYC).", "r²SCAN relaxation of the glass in the DFT code, 6 runs (90 atoms): 169 to 448 s each on 16 vCPUs (AMD EPYC, Intel Xeon).", "levels of the glass in the DFT code, once with HSE06 and twice with dielectric-dependent PBE0, 6 runs (90 atoms): 265 to 980 s each on 16 vCPUs (AMD EPYC, Intel Xeon).", "melt and quench of the insulator on the channel with PET-MAD, 10 runs (274 atoms): 891 to 1,240 s each on 16 vCPUs (Intel Xeon).", "r²SCAN relaxation of the stack in the DFT code, 10 runs (364 atoms): 626 to 1,572 s each on 16 vCPUs (Intel Xeon)."]}